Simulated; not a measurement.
{"property": "capture of carriers at a defect's level", "host": "β-Si₃N₄", "formula": "Si3N4", "space_group": "P6_3/m", "defect": "Si on a site of N next to an interstitial H", "symbol": "Si_N–H_i", "level": "(-1/-2)", "lies_on": "site 2 of N's 2 kinds (3 Si at a mean 1.74 Å in the crystal)", "method": "Every value is calculated by DFT, and not measured, in our plane-wave PAW DFT code. Each is under its method's name: the screened hybrid HSE06; DD-r²SCAN, which is r²SCAN with a share of 1/ε∞ = 0.248 of unscreened exact exchange; the middle-range hybrid HISS; or plain r²SCAN, whose gap is too narrow. The cell has 168 sites, on r²SCAN's lattice, with one mean-value k-point and smooth cutoffs centred on 480 eV (HSE06 and HISS) and 510 eV (DD-r²SCAN and r²SCAN). Each charge's start came from a search of many sites, shapes and spins in r²SCAN and HSE06, on an earlier build. HSE06 relaxed those starts. To find two states that a downhill path joins, one charge's structure is then given the other charge and relaxed. Each method relaxed both states at those spins, and followed each along the line through the minima, with closed shells kept unpolarised. Lower electronic states were searched for at both minima's structures, and not at the other points. The points take a looser SCF tolerance than the default, which moved a test's energy by under 0.2 meV. Where the carrier leaves its orbital on the defect, the difference of the two curves is extended as a straight line. Levels have Kumagai and Oba's correction (Phys. Rev. B 89, 195205), and count from that method's own band edges. The ions beyond the cell are added, as a second vibration that a point charge displaces, to the relaxation energies, Huang–Rhys factors, light, barriers and cross-sections. Cross-sections follow Alkauskas, Yan and Van de Walle (Phys. Rev. B 90, 075202), on each method's anharmonic curves. All take HSE06's electron–phonon coupling with the bands within 26 meV of the edge, uncorrected for the cell's charge, and a point charge's Sommerfeld factor at HSE06's harmonic mean mass. That analysis is by our own code. There is no spin–orbit coupling, dispersion term, vibrational entropy or narrowing of the gap by vibrations.", "lab_check": {"result": "This kind missed most of the marks that were set before it was compared with measurements. Only its levels passed. The figures are HSE06's, mostly for Si, Ge and GaN, and no gate oxide or silicon nitride was checked.", "levels": "Passed in HSE06 and DD-r²SCAN, and missed in the other two. 55 of 57 were found, and missed by 0.13 eV on average (10% of the gap), and by up to 0.67. DD-r²SCAN's missed by 0.13, HISS's by 0.18 and r²SCAN's by 0.28. Differences within a host missed by 0.14 eV, which is 90% of their mean size, though those over 0.2 eV had the right sign in 93% of pairs. The only three in oxides (Ga₂O₃ and ZnO) were all about 0.4 eV too shallow (34 to 71% of their depth). HSE06's gaps of GaN and AlN are 8% too narrow, and the other hybrids' 5 to 16% too wide. Oxides' gaps may be further off.", "relaxation_energies": "Missed. 20 were too large by 0.17 eV on average (53% of the measured mean), as an offset and not a factor, and the other hybrids' were larger still. In GaN about 0.07 eV of that comes from how the measured ones are defined. Changes within a host were good to 28%, and those over 0.1 eV had the right sign in 96% of pairs. Ten phonon energies were 37% too low, largely as they leave out the ions beyond the cell.", "light": "Missed. All 16 energies were too low, by 0.45 eV on average (17%; DD-r²SCAN's missed by 12% and HISS's by 11%) and by up to 1.3 in ZnO, though changes over 0.2 eV within a host all had the right sign. Ten widths in GaN were within 11% on average, but their order was unreliable.", "cross_sections": "Missed badly. 30 of 44 got a value. The 16 that release under three times their relaxation energy were off by a median factor of 10, and by up to 10⁵. The other 14 were off by a median factor of about 6,000, and by up to 10¹⁰ or more, nearly all too low, as were all 7 at attractive centres.", "barriers": "Missed. The cross-sections' own had a value for only 11, which missed by 0.02 eV on average, or as much as their size. Of the 16 classical barriers on the curves, 8 were under 0.1 eV, and the rest were 0.12 to 2.3 eV. So a high barrier or a small cross-section here doesn't show that the real capture is slow."}, "known_error": "A random sample, of 69 levels of 25 defects, was repeated in HSE06 in a cell about twice as large, at one k-point. In gaps over 2 eV the levels moved by 0.3% of the gap on average, the relaxation energies by 1.5% of their mean and the barriers by 5% of theirs. In narrower gaps those were 1.3%, 7% and 27%, the last mostly in a few cases. Cross-sections typically moved under twofold, but at worst by over 10⁵ (in Ge). By the later, fuller set of those repeats, about one in nine distances between the minima, and one in seven Huang–Rhys factors, moved by 10% or more. Searching 26 crossings in all coordinates changed their barriers by about 20% of their mean, and lowered 5 by over 0.1 eV. In a small cell, VASP's HSE06 repeated 172 sums of the two relaxation energies to 0.3% of their mean in the wider gaps, and to 0.5% in the narrower. In one more it ended in another electronic state, and was 55% higher. A barrier that rests on an extended curve is rough. Searching 61 defects again, with three times the random moves, found a lower state at 7 of their 183 stable charges (4%).", "definitions": "Q is the mass-weighted distance along the straight line from the higher charge's minimum (x = 0) to the lower's (x = 1). A charge's relaxation energy is its energy at the other's structure above its own minimum. Its phonon energy is from the cell's curvature along Q about that minimum, and its Huang–Rhys factor counts the phonons in its relaxation. A barrier on the curves is the least classical energy at which the two states meet, with the carrier at its band's edge. Tunnelling or a crossing off the line can make a real activation energy far lower, and a repulsive centre's field adds to it. Marcus's is (released − λ)²/4λ, for the mean relaxation energy λ, where the two are within twofold. A capture is inverted if it releases more than the final charge's relaxation energy. Light's energies are vertical ones, between the level and that band's edge. They're given where they lie in the gap and both charges keep the carrier on the defect, and don't show that it glows. A width is at half height, for a Gaussian. It takes one vibration along the line for all those in the cell, and so is narrower than they would give wherever soft and stiff ones both take part. A cross-section is for direct capture by many phonons alone, into one final structure, and is the coefficient over √(3kT/m), with the density-of-states mass. It leaves out capture through excited or hydrogen-like states, other vibrations, Auger capture and light, so a real one can be far larger. The carrier is taken to be in its band, though many oxides trap holes by themselves. A host's atom between the sites, with an empty site beside it, has sometimes just swung aside by about 1 Å, with its bonds whole. A small v is a vacancy.", "notes_with_values_in_HSE06_unless_they_name_another_method": ["Some of these results are doubtful; see the notes after them."], "band_gap_eV": {"HSE06": 5.77, "DD-r²SCAN": 6.95, "HISS": 6.62, "r²SCAN": 4.99}, "level_above_valence_band_eV": {"HSE06": 3.38, "DD-r²SCAN": 4.07, "HISS": 4.04, "r²SCAN": 2.8}, "distance_between_the_minima_u½Å": {"HSE06": 2.31, "DD-r²SCAN": 2.8, "HISS": 3.07, "r²SCAN": 2.17}, "longest_move_of_an_atom_Å": {"HSE06": 0.39, "DD-r²SCAN": 0.39, "HISS": 0.45, "r²SCAN": 0.41}, "part_of_each_relaxation_energy_from_ions_beyond_the_cell_eV": 0.21, "states": [{"charge": -1, "net_spin_μB": 1, "structure_in_HSE06": "One Si lies 0.97 Å from a 3-fold site of N, with 1 H at 2.09 Å and 3 Si at 2.14 to 2.16 Å. One H lies between the sites, with 2 Si at 1.82 to 2.09 Å. Those two atoms are 2.09 Å apart.", "relaxation_energy_eV": {"HSE06": 1.07, "DD-r²SCAN": 1.13, "HISS": 1.15, "r²SCAN": 1.01}, "phonon_energy_meV": {"HSE06": 37, "DD-r²SCAN": 32, "HISS": 29, "r²SCAN": 39}, "Huang_Rhys_factor": {"HSE06": 25.0, "DD-r²SCAN": 30.0, "HISS": 34.0, "r²SCAN": 23.0}}, {"charge": -2, "net_spin_μB": 0, "structure_in_HSE06": "One Si lies between the sites, with 4 Si at 2.15 to 2.76 Å and 1 H at 2.72 Å. One H lies between the sites, with 1 Si at 1.56 Å. A 3-fold site of N is empty, 1.26 Å from the Si and 1.47 Å from the H. Those two atoms are 2.72 Å apart.", "relaxation_energy_eV": {"HSE06": 1.4, "DD-r²SCAN": 1.46, "HISS": 1.49, "r²SCAN": 1.39}, "phonon_energy_meV": {"HSE06": 45, "DD-r²SCAN": 38, "HISS": 35, "r²SCAN": 48}, "Huang_Rhys_factor": {"HSE06": 28.0, "DD-r²SCAN": 35.0, "HISS": 38.0, "r²SCAN": 26.0}}], "electron_capture": {"reaction": "Si_N–H_i(-1) + e⁻ → Si_N–H_i(-2)", "centre": "repulsive", "energy_released_eV": {"HSE06": 2.39, "DD-r²SCAN": 2.88, "HISS": 2.58, "r²SCAN": 2.18}, "Marcus's_barrier_eV": {"HSE06": 0.27, "DD-r²SCAN": 0.49, "HISS": 0.3, "r²SCAN": 0.2}, "emitted_light_eV": {"HSE06": 0.98, "DD-r²SCAN": 1.42, "HISS": 1.09, "r²SCAN": 0.79}, "its_width_at_0_K_eV": {"HSE06": 0.67, "DD-r²SCAN": 0.64, "HISS": 0.63}, "absorbed_light_that_frees_the_carrier_eV": {"HSE06": 3.46, "DD-r²SCAN": 4.01, "HISS": 3.73, "r²SCAN": 3.2}, "doubts_on_the_cross_section": "With the coupling at Si_N–H_i(-1) instead, HSE06 gives 6e-22 cm².", "direct_multiphonon_cross_section_at_300_K_cm²": {"HSE06": 2.5e-19, "DD-r²SCAN": 6e-21, "HISS": 1.6e-19, "r²SCAN": 7.9e-19}, "its_range_among_the_hybrids_in_decades": 1.6, "in_HSE06": {"coupling_eV_per_u½Å": 0.025, "coupling_taken_at": "Si_N–H_i(-2)", "Sommerfeld_factor_at_300_K": 0.0019, "coefficient_at_300_K_cm³_per_s": 3.5e-12, "cross_section_cm²": {"150 K": 1.7e-20, "450 K": 1.2e-18}, "its_activation_energy_near_300_K_eV": 0.1}}, "hole_capture": {"reaction": "Si_N–H_i(-2) + h⁺ → Si_N–H_i(-1)", "centre": "attractive", "energy_released_eV": {"HSE06": 3.38, "DD-r²SCAN": 4.07, "HISS": 4.04, "r²SCAN": 2.8}, "barrier_rests_on_an_extended_curve_in": "HSE06 and r²SCAN", "barrier_on_the_curves_eV": {"DD-r²SCAN": "not found, as too few points count", "HISS": "not found, as too few points count"}, "Marcus's_barrier_eV": {"HSE06": 0.93, "DD-r²SCAN": 1.48, "HISS": 1.41, "r²SCAN": 0.53}, "emitted_light_eV": {"HSE06": 2.31, "DD-r²SCAN": 2.94, "HISS": 2.9, "r²SCAN": 1.79}, "its_width_at_0_K_eV": {"HSE06": 0.54, "DD-r²SCAN": 0.53, "HISS": 0.53, "r²SCAN": 0.53}, "absorbed_light_that_frees_the_carrier_eV": {"HSE06": 4.78, "DD-r²SCAN": 5.53, "HISS": 5.53, "r²SCAN": 4.19}, "doubts_on_the_cross_section": "In HSE06 the capture releases over three times its relaxation energy, where one vibration gives far too little, and other routes usually take over. An attractive centre often captures much faster through its hydrogen-like states.", "direct_multiphonon_cross_section_at_300_K_cm²": {"HSE06": 7e-24, "r²SCAN": 1.7e-20}, "in_HSE06": {"coupling_eV_per_u½Å": 0.03, "coupling_taken_at": "Si_N–H_i(-1)", "Sommerfeld_factor_at_300_K": 41.0, "coefficient_at_300_K_cm³_per_s": 8e-17, "cross_section_cm²": {"150 K": 5e-24, "450 K": 2e-23}, "its_activation_energy_near_300_K_eV": 0.04}}, "agreement_between_methods": {"the_level_lies": {"in the gap's upper half": "HSE06, DD-r²SCAN, HISS and r²SCAN"}, "the_lower_barrier_on_the_curves_is": {"the electron's": "HSE06 and r²SCAN"}, "the_electron's_capture_is": {"inverted": "HSE06, DD-r²SCAN, HISS and r²SCAN"}, "the_hole's_capture_is": {"inverted": "HSE06, DD-r²SCAN, HISS and r²SCAN"}, "range_of_λ_among_the_hybrids_as_percent_of_its_mean": 6}, "atoms_in_HSE06": {"orbital_that_takes_the_carrier": "By Löwdin's projections at x = 0.5 and one k-point, which can make like atoms differ, it has 48% on Si1 (mostly p), 14% on H1 (mostly s) and 6% on Si2 (mostly p), and 1% on the half of the atoms that is furthest from the defect.", "columns": "atom | place at x = 0, in Å from the defect's middle | move to x = 1, in Å | moments at x = 0 and 1, in μB", "nearest_atoms": ["Si1 | 1.04 0.09 0.00 | 0.28 0.02 0.00 | 0.35 0.00", "H1 | -1.04 -0.09 0.00 | -0.35 0.16 0.00 | 0.12 0.00", "Si2 | -2.57 -1.07 0.00 | 0.02 0.10 0.00 | 0.09 0.00", "Si3 | 0.26 -1.90 0.00 | 0.02 0.13 0.00 | 0.06 0.00", "Si4 | 0.09 1.24 -1.56 | 0.04 -0.05 0.07 | 0.03 0.00", "Si5 | 0.09 1.24 1.57 | 0.04 -0.05 -0.07 | 0.03 0.00", "N1 | -2.84 -0.20 -1.51 | -0.12 -0.01 -0.06 | 0.04 0.00", "N2 | -2.84 -0.20 1.50 | -0.12 -0.01 0.06 | 0.04 0.00", "Si6 | -2.74 -1.15 2.92 | -0.03 -0.01 0.02 | 0.01 0.00", "Si7 | -2.74 -1.15 -2.92 | -0.03 -0.01 -0.02 | 0.01 0.00", "N3 | -4.06 -2.15 0.00 | 0.01 0.00 0.00 | 0.00 0.00"]}, "curves_in_HSE06": {"columns": "x | Q in u½Å | the cell's energy in eV above its own minimum, of Si_N–H_i(-1) | of Si_N–H_i(-2). Brackets mark a point that the curve leaves out, as one charge's electrons are changing their state there or before it, and a dash one that wasn't obtained.", "points": ["-1.41 | -3.26 | 2.735 | –", "-1.14 | -2.64 | 1.501 | (4.543)", "-0.80 | -1.84 | 0.636 | (3.387)", "-0.40 | -0.92 | 0.147 | 2.212", "0.00 | 0.00 | 0.000 | 1.196", "0.25 | 0.58 | 0.055 | 0.689", "0.50 | 1.15 | 0.219 | 0.312", "0.75 | 1.73 | 0.492 | 0.079", "1.00 | 2.31 | 0.869 | 0.000", "1.33 | 3.08 | 1.513 | 0.144", "1.68 | 3.88 | (2.278) | 0.601", "2.04 | 4.70 | – | 1.395", "2.42 | 5.59 | – | 2.585"]}, "host_crystal": {"primitive_cell_Å": ["0.0000 0.0000 -2.9061", "3.8027 -6.5865 0.0000", "-7.6055 0.0000 0.0000"], "supercell_matrix": [[0, 2, 1], [0, 1, -1], [-4, -1, 0]], "nearest_image_Å": 13.2, "means_over_directions_in_r²SCAN": {"optical_permittivity": 4.02, "static_permittivity": 7.75, "mean_longitudinal_optical_phonon_meV": 130}, "masses_of_one_band_and_valley_in_HSE06": {"electron": {"density_of_states": 0.71, "harmonic_mean": 0.47}, "hole": {"density_of_states": 1.0, "harmonic_mean": 0.96}}}, "notes_on_the_results": {"notes_with_values_in_HSE06_unless_they_name_another_method": ["This Si_N–H_i(-1) lies 0.60 eV above the lowest that was found at that charge, and so is metastable. The level between the two charges' lowest states is at 3.98 eV from the valence band's edge.", "Si_N–H_i(-1) is never the lowest charge (a negative U), by at least 0.50 eV: 0 and -2 are equal at 4.48 eV from the valence band's edge.", "In the search for starts this pair at -2 lay above its separated parts at every Fermi level, so there it isn't bound, and would last only while they can't move."]}, "run_times": ["HSE06 relaxation and search for lower electronic states in our DFT code, 4 runs (169 atoms): 17 to 22 s each on one H100.", "HSE06 in our DFT code: both charges' relaxations, the points of both curves, and the searches for lower electronic states (169 atoms): 220 s on one H100.", "HSE06 relaxation of the perfect supercell, and band edges in the primitive cell, in our DFT code (168 atoms): 27 s on one H200.", "HSE06 electron–phonon couplings with the band edges in our DFT code (169 atoms): 104 s on one H100.", "DD-r²SCAN in our DFT code: both charges' relaxations, the points of both curves, and the searches for lower electronic states (169 atoms): 194 s on one H100.", "DD-r²SCAN relaxation of the perfect supercell, and band edges in the primitive cell, in our DFT code (168 atoms): 17 s on one H200.", "HISS in our DFT code: both charges' relaxations, the points of both curves, and the searches for lower electronic states (169 atoms): 159 s on one H100.", "HISS relaxation of the perfect supercell, and band edges in the primitive cell, in our DFT code (168 atoms): 37 s on one H200.", "r²SCAN in our DFT code: both charges' relaxations, the points of both curves, and the searches for lower electronic states (169 atoms): 459 s on 32 vCPUs (AMD EPYC 9755).", "r²SCAN relaxation of the perfect supercell, and band edges in the primitive cell, in our DFT code (168 atoms): 12 s on 32 vCPUs (AMD EPYC)."]}